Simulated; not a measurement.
{"formula": "SrFe12O19", "space_group": "P6_3/mmc", "property": "a calculation that gave no result", "of": "relaxed structure and ground state", "method": {"name": "MS2", "program": "VASP 6.6.1", "in_general": "The crystal is relaxed with density functional theory in VASP, a plane-wave PAW code, using MS2, a meta-GGA functional, with spin. DFT starts from a learned potential's guess (PET-MAD or PET-OMat) where that lies near the starting structure, and from the starting structure too where the guess goes far. A few collinear magnetic orders are tried wherever a moment survives, and the relaxation keeps the starting symmetry unless such an order lowers it. All this is at 0 K, for perfectly ordered crystals, without zero-point energy, spin–orbit coupling, a Hubbard U or long-range dispersion forces. VASP gives the energies, forces and stresses, and our own optimiser moves the atoms and the cell, with the stress corrected for the finite cutoff. In our tests, runs on one structure settled in states up to 0.17 eV per atom apart, and volumes were up to 8% too small."}, "notes": ["Its times may leave out other runs that it had begun."], "structure": {"relaxed_in": null, "starting_structure": "a measured one from the Crystallography Open Database", "before_relaxation": {"space_group": "P6_3/mmc", "cell": {"a": 5.886, "c": 23.054}, "sites": [["Sr", "2c", "1/3", "2/3", 0.25], ["Fe", "2a", 0, 0, 0], ["Fe", "2b", 0, 0, 0.25], ["Fe", "4f", "1/3", "2/3", 0.5258], ["Fe", "4f", "1/3", "2/3", 0.6902], ["Fe", "12k", 0.1674, 0.3348, 0.1091], ["O", "4e", 0, 0, 0.1527], ["O", "4f", "1/3", "2/3", 0.0602], ["O", "6h", 0.8185, 0.637, 0.25], ["O", "12k", 0.1596, 0.3192, 0.5553], ["O", "12k", 0.4871, 0.9742, 0.1533]]}}, "notes_on_the_results": {"notes": ["It was stopped before it finished."]}, "run_times": {"this_calculation": ["The learned potential PET-OMat, first guess at the structure, which DFT may not use (64 atoms): 16 s on 4 vCPUs (Intel Xeon).", "VASP, MS2 single point, 27 runs (64 atoms): from 20 min (9 k-points, spin-polarised, light settings) to 3.6 h (50 k-points, spin-polarised, light settings) on 16 vCPUs, summing to 48 h.", "The learned potential PET-OMat, finite-difference Hessian to precondition DFT's relaxation, 10 runs (64 atoms): 14 to 19 s each on 4 vCPUs (AMD EPYC), summing to 2.6 min.", "VASP, MS2 relaxation, 9 runs (64 atoms): from 2.8 h (16 k-points, spin-polarised, 8 steps) to 7.8 h (98 k-points, spin-polarised, 6 steps) on 32 vCPUs, summing to 42 h.", "VASP, MS2 relaxation (64 atoms, 54 k-points, 3 steps): 5.1 h on 16 vCPUs (AMD EPYC).", "VASP, MS2 single point, unfinished (64 atoms, 50 k-points, spin-polarised, light settings): 6.0 h on 16 vCPUs (Intel Xeon).", "VASP, MS2 single point with band energies, unfinished (64 atoms, 98 k-points): 6.0 h on 16 vCPUs (AMD EPYC).", "Together these used 2371 vCPU-hours."]}}